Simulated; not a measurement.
{"formula": "CoSO4·H2O", "space_group": "C2/c", "property": "band gap and magnetic moments under pressure", "method": {"name": "r²SCAN+U (U = 2.3 eV on Co), from cells of slightly less and more volume with the shape and atoms relaxed, at 0 K", "program": "dft", "known_error": "In our tests of r²SCAN on nine mostly stiff crystals without moments, the gap's dE/d ln V was on average 1.0 eV from the measured one and its dE/dP 7 meV per GPa, though a soft crystal's error per GPa can be many times that, and those tests say nothing of a magnet's slopes."}, "notes": ["The remaining notes are on the crystal's structure and ground state.", "In our tests on oxides, the gap in r²SCAN with a U missed measured ones by 0.5 eV on average, and was about as often too wide as too narrow.", "r²SCAN+U can choose the wrong magnetic order, or give one to a crystal that really has none."], "caution": "Some of these results are doubtful; see the notes after them.", "values": {"gap_slope_with_pressure_meV_per_GPa": 4.5, "gap_slope_with_log_volume_eV": -0.25, "least_direct_gap_slope_with_log_volume_eV": -0.25, "log_moment_slope_with_log_volume": 0.01, "hydrostatic_bulk_modulus_GPa": 56.0}, "measured": ["The measured bulk modulus is 53 GPa, at 295 K, by x-ray diffraction under pressure, on a single crystal (Wildner et al., Zeitschrift für Kristallographie - Crystalline Materials, 2021).", "A bulk modulus that is fitted to volumes under pressure depends on how fast the fit lets it rise with pressure, and can be off by several per cent. At room temperature it also tends to lie below its value at 0 K.", "Measured: bulk modulus 53 GPa (single crystal, 295 K, single-crystal XRD in a diamond anvil cell)."], "structure": {"cell": {"a": 6.897, "b": 7.704, "c": 7.446, "beta": 116.34}, "sites": [["Co", "4c", 0.25, 0.25, 0], ["H", "8f", 0.0856, 0.0388, 0.7045], ["S", "4e", 0, 0.408, 0.25], ["O", "4e", 0, 0.8866, 0.25], ["O", "8f", 0.0172, 0.2987, 0.0959], ["O", "8f", 0.1962, 0.4798, 0.8428]], "relaxed_in": "r²SCAN+U (U = 2.3 eV on Co)", "starting_structure": "a measured one from the Crystallography Open Database"}, "ground_state": {"method": "r²SCAN+U", "program": "dft", "energy_above_hull_meV_per_atom": 0, "band_gap_eV": 3.69, "magnetic_order": "antiferromagnetic"}, "notes_on_the_results": {"notes": ["With 2% less and more volume (steps of 0.02 in ln V), and the shape and atoms relaxed, in the same magnetic order, the pressure changes by +1.18 and −1.07 GPa, which is a bulk modulus of 56.0 GPa. Each 1% of volume changes a by 0.11%, b by 0.40% and c by 0.32%, and the angles too.", "The r²SCAN+U gap changes by +4 meV when squeezed and by −6 meV when stretched, so dE/d ln V is −0.25 eV and dE/dP is 4.5 meV per GPa.", "The gap stays direct, so the least direct gap has nearly the same slope.", "The integral of the spin density's size, which is 0.33 μB per atom, changes by −0.02% when squeezed and by +0.02% when stretched, so d ln m/d ln V is 0.01.", "A slope of under 1 eV in the volume is within the method's error, so even its sign is unsure."]}, "run_times": {"this_property": ["r²SCAN+U relaxation in a fixed cell, 7 runs (36 atoms, 120 k-points, spin-polarised): from 55 s (2 steps) to 2.1 min (6 steps) on 16 vCPUs (AMD EPYC), summing to 9.0 min.", "r²SCAN+U single point with band energies, 3 runs (36 atoms, 120 k-points, spin-polarised): from 28 s to 66 s (both of those: bands at 54 k-points) on 16 vCPUs (AMD EPYC), summing to 2.1 min.", "Together these used 3.0 vCPU-hours."]}}